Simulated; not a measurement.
{"formula": "Y2Rh2Al3", "space_group": "C2/m", "property": "optical response and colour of a metal", "method": {"name": "r²SCAN", "program": "dft", "known_error": "In our tests on 21 metals, its reflectance near 633 nm missed the measured one by 4 percentage points in the median, but by 19 to 28 in copper, TiN and AuAl₂, and in an earlier test by 38 in VN."}, "notes": ["The spectrum is that of independent particles, without local fields or spin–orbit coupling. The free electrons' damping isn't calculated, but taken as 0.1 eV. The transitions between bands are smeared by 0.1 eV, and their lifetimes, which would smooth peaks and dips, are left out.", "A reflectance is a flat surface's at normal incidence, and the colour is that of its mirror reflection in daylight. They and ε are means over polarisations. The film is free-standing and has that mean ε, and the sunlight is AM1.5G. The sphere is far smaller than the wavelength, and a value for a range is a mean over photon energy.", "The lowest plasmon is taken as the first energy at which ε₁ rises through zero with an ε₂ under 2, or under 5 if that zero is sharp. The strongest peak of energy loss can lie far higher. Over 8 eV ε₁ often grazes zero, so the plasmon can be many eV wide, and another zero could have counted. Its energy hasn't been tested against measurement."], "values": {"unscreened_plasma_energy_of_free_electrons_eV": 3.99, "least_unscreened_plasma_energy_over_polarisations_eV": 3.28, "polarisation_of_plasmon_and_onset": "in the direction in which the crystal conducts best", "lowest_plasmon_eV": 15.05, "interband_onset_eV": null, "reflectance_percent": {"450 nm": 45, "550 nm": 48, "633 nm": 55, "650 nm": 56}, "permittivity_at_633_nm": {"ε1": -3.9, "ε2": 14}, "interband_ε2": {"0.5 eV": 56, "0.75 eV": 50, "1 eV": 37, "1.25 eV": 25, "1.5 eV": 18, "2 eV": 13, "3 eV": 11, "5 eV": 6.6}, "plasmonic_quality_−ε1/ε2_at_633_nm": 0.29, "colour_CIELAB": {"L*": 75, "a*": 5, "b*": 4, "C*": 6}, "sunlight_absorbed_by_an_opaque_piece_percent": 42, "daylight_through_a_10_nm_film_percent": 35, "width_of_hyperbolic_range_eV": 0.0, "absorption_of_a_small_sphere_in_water_um2_per_um3": {"400 to 700 nm": 20, "700 to 1350 nm": 5.9}, "mean_interband_ε2_from_800_to_2500_nm": 36}, "structure": {"cell": {"a": 10.157, "b": 4.115, "c": 7.049, "beta": 115.26}, "sites": [["Y", "4i", 0.3571, 0, 0.2277], ["Rh", "4i", 0.3675, 0, 0.7934], ["Al", "2a", 0, 0, 0], ["Al", "4i", 0.1426, 0, 0.4399]], "relaxed_in": "r²SCAN", "starting_structure": "a calculated one from the Alexandria database"}, "ground_state": {"method": "r²SCAN", "program": "dft", "energy_above_hull_meV_per_atom": 21, "magnetic_order": "none"}, "notes_on_the_results": {"notes": ["The free electrons' plasma energy is 3.99 eV (4.8 along b, 3.7 at 18° from c and 3.3 at 43° from a). The plasmon is given for light polarised in the direction in which the crystal conducts best. That polarisation's ε₁ first rises through zero at 2.91 eV, but with an ε₂ of 8.1 that is too damped to count as a plasmon. The lowest zero that is sharp, or has little loss, is the plasmon at 15.05 eV.", "For light polarised in the direction in which the crystal conducts best, the ε₂ of the transitions between bands is already over 1 at 0.3 eV, the lowest energy that is looked at, so no onset is given. A clear window, in which it stays under 1 just above the plasmon, is looked for only where the plasmon lies under 5 eV.", "At 633 nm, by axis, ε is −10 + 13i along b, −3.2 + 11i at 29° from c and 1.7 + 16i at 54° from a. Depending on the polarisation, the reflectance runs from 49 to 66%, a contrast of 17 points.", "The absorption of a small sphere of it in water has no strong, clear peak between 0.5 and 5 eV, but rises to 63 μm² per μm³ by 5 eV. The sphere's plasmon needs ε₁ near −3.5 and a small ε₂.", "From 1.37 eV to 3.57 eV, ε₁ is negative for one polarisation and positive for another, and that is the widest of several such stretches. But to count as hyperbolic it has to be larger in size than ε₂ in both, and no such range is 0.05 eV wide. Within that stretch it comes nearest at 2.32 eV, where ε is −4.7 + 8.7i along b and 6.6 + 17i at 44° from a."]}, "run_times": {"this_property": ["r²SCAN single point with independent-particle optics (7 atoms, 450 k-points, 94 bands, k·p interpolation between the k-points): 83 s on 4 vCPUs (AMD EPYC)."]}}